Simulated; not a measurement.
{"formula": "Nd2Sn2O7", "space_group": "Fd-3m", "property": "orbital make-up of the electronic states", "method": {"name": "r²SCAN, with Löwdin's projections of the states", "program": "our DFT code", "known_error": "In our tests on 61 crystals, our DFT code and VASP agreed within 0.05 eV on a centre and 1 point on a share nine times in ten, but another choice of orbitals often changes a share by 10 to 60% of itself, and typically moves a centre by 0.1 eV, or by 0.3 for an early metal's d and 0.7 for a metal's p."}, "notes": ["Our DFT code projects the states on free atoms' orbitals, made orthogonal by Löwdin's method, and our own script averages over energy, so counts and shares are approximate.", "A shell's centre is the mean energy of the middle 80% of its filled states, over all its element's atoms, and its marks are the means around their 10% and 90% points. Its count includes its share of the bonds, so a formally empty shell has one too.", "What a shell has below the lowest energy that is counted, as in the 2s bands of N, O and F, is left out, so its count can be short.", "Energies are from the valence-band top, and states are counted down to −12 eV, or −17 for Sn 5s. A shell may have gaps between its marks, so its centre is a mean and needn't be a level. Weight in a distant band can pull a mark far out, and the centre too.", "The shares of the highest filled and the lowest empty state are means over any states that are degenerate with them. Those within 0.3 eV can differ, since a flatter band nearby can outweigh that state.", "The d shell of Nd is wide enough to take in part of the neighbours' states, so its weight in the filled states can be too high.", "These states are calculated without spin–orbit coupling, which would split Sn 5p.", "The remaining notes are on the crystal's structure and ground state.", "Nd is calculated as trivalent, with its 4f electrons held in the core, so their moment and levels are left out. Its PAW file is pslibrary's, regenerated with an added f projector that was set by agreement with VASP.", "The gap in r²SCAN is usually too narrow, but the 4f levels that are left out, above all Pr's and Tb's, can really lie inside a wide gap, and make the real one narrower still.", "The ground state's values with spin–orbit coupling are our DFT code's without it, plus the changes that VASP finds in r²SCAN, since our DFT code can't add it with our PAW files that hold 4f electrons in the core."], "caution": "Some of these results are doubtful; see the notes after them.", "structure": {"origin_choice": 2, "cell": {"a": 10.616}, "sites": [["Nd", "16c", 0, 0, 0], ["Sn", "16d", 0.5, 0.5, 0.5], ["O", "8a", 0.125, 0.125, 0.125], ["O", "48f", 0.4175, 0.125, 0.125]], "relaxed_in": "r²SCAN", "starting_structure": "a calculated one from the Materials Project"}, "values": {"filled_shells": {"Nd 5d": {"electrons_per_atom": 1.2, "centre_eV": -2.26, "lower_mark_eV": -3.7, "upper_mark_eV": -0.9}, "Sn 5s": {"electrons_per_atom": 0.7, "centre_eV": -5.98, "lower_mark_eV": -10.8, "upper_mark_eV": -3.7}, "Sn 5p": {"electrons_per_atom": 0.9, "centre_eV": -3.36, "lower_mark_eV": -4.8, "upper_mark_eV": -1.7}, "O 2p": {"electrons_per_atom": 5.0, "centre_eV": -1.83, "lower_mark_eV": -4.3, "upper_mark_eV": -0.5}}, "shares_within_0.3_eV_of_the_valence_band_top_percent": {"O 2p": 97, "Nd 5d": 1, "the rest": 2}, "shares_within_0.3_eV_of_the_conduction_band_bottom_percent": {"Sn 5s": 35, "O 2p": 18, "Nd 5d": 2, "Sn 5p": 1, "the rest": 44}, "shares_of_the_highest_filled_state_percent": {"O 2p": 96, "Nd 5d": 1, "the rest": 2}, "shares_of_the_lowest_empty_state_percent": {"Sn 5s": 35, "O 2p": 15, "Nd 5d": 2, "the rest": 48}}, "ground_state": {"method": "r²SCAN", "program": "our DFT code", "energy_above_hull_meV_per_atom": 0, "magnetic_order_without_4f_moments": "none"}, "notes_on_the_results": {"notes": ["The rest of the states lies in shells that aren't named, such as most elements' outer s, or in no orbital, as between the atoms. At the conduction-band bottom it is so large that the named shells are a poor description. Most metals' empty p shells aren't projected on, so their neighbours' counts and shares take in part of that weight."]}, "run_times": {"this_property": ["Our DFT code, r²SCAN single point with density of states (22 atoms, 4×4×4 k-mesh, 9×9×9 k-mesh for the density of states): 15 s on 16 vCPUs (AMD EPYC)."]}}